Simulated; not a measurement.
{"formula": "Re2C", "space_group": "P6_3/mmc", "property": "the elastic constants, and the bulk, shear and Young's moduli", "method": {"name": "small strains, starting from the crystal as relaxed in LDA", "program": "our DFT code", "run_in": "LDA", "as_run": ["Our DFT code strained the relaxed crystal, in LDA."], "in_general": "The cell is strained slightly along each independent direction, its atoms are relaxed, and the elastic constants are read from the stresses, in the ground state's own method and magnetic order. The moduli are Hill's means for a dense polycrystal at 0 K. They say how a perfect crystal gives at first, and nothing of when it yields or breaks. Our DFT code, VASP or ABINIT gives the forces and stresses, and our own scripts fit the constants to them. Outside our DFT code they also relax the atoms, and they correct VASP's stress for its cutoff."}, "notes": ["Our DFT code strained the relaxed crystal, in LDA."], "values": {"bulk_modulus_in_GPa": 446, "shear_modulus_in_GPa": 290, "Young's_modulus_in_GPa": 715}, "structure": {"cell": {"a": 2.82, "c": 9.779}, "sites": [["Re", "4f", "1/3", "2/3", 0.6084], ["C", "2c", "1/3", "2/3", 0.25]], "relaxed_in": "LDA", "starting_structure": "a calculated one from the Materials Project"}, "notes_on_the_results": {"notes": ["Elastic constants in GPa (atoms relaxed under strains of about 2%, x along a and y in the plane of a and b): C₁₁ = 794, C₁₂ = 252, C₁₃ = 229, C₃₃ = 1022, C₄₄ = 278.", "A polycrystal, by Hill's mean: bulk modulus 446 GPa, shear modulus 290 GPa, Young's modulus 715 GPa, Poisson's ratio 0.23."]}, "run_times": {"this_calculation": ["Our DFT code, LDA relaxation in a fixed cell for the elastic constants, 4 runs (6 atoms, 4,032 k-points): from 9 s (3 steps) to 41 s (4 steps) on 16 vCPUs, summing to 89 s."]}}